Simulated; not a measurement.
{"formula": "C10H10LiNO3", "space_group": "C2", "property": "Seebeck coefficient against doping and temperature", "of": {"carriers": "electrons"}, "method": {"name": "Boltzmann equation at a constant relaxation time, on r²SCAN's bands with spin–orbit coupling and without rVV10", "program": "The DFT code and BoltzTraP2 26.3.1", "known_error": "In our only tests with gaps over 1 eV in r²SCAN, on three oxides and TiCoSb, whose gaps reach 2.2 eV, it fell short of all 14 measured coefficients, typically by a third. Our checks add no k-points between the lines that a note describes, so a value can occasionally be off by several times what they show, above all where many bands cross near an edge, as in a supercell."}, "notes": ["Each mass is that of one parabolic band with as many electrons and the same conductivity or Seebeck coefficient.", "While one sign of carrier conducts, the coefficient depends on how the relaxation time changes with energy, and not on its length. The second set of values has scattering in proportion to the density of states, which in doped crystals missed measurements by more, nearly always falling short, and sometimes had the wrong sign.", "The highest power factor is sought among the dopings of 10¹⁷ to 10²¹ per cm³ that give the coefficient the carriers' own sign, and leave the Fermi level within 0.5 eV of the gap.", "Doping only moves the Fermi level in the static crystal's bands, which is crude at 10²¹ per cm³. Phonon drag and polarons are left out, and whether the crystal can be so doped or so heated isn't calculated.", "The remaining notes are on the crystal's structure and ground state.", "The gap in r²SCAN+rVV10 is typically 20 to 30% too narrow, by our tests."], "caution": "Some of these results are doubtful; see the notes after them.", "structure": {"cell": {"a": 14.362, "b": 5.045, "c": 13.557, "beta": 112.73}, "sites": [["Li", "4c", 0.1913, 0.0058, 0.01], ["C", "4c", 0.0045, 0.2224, 0.7492], ["C", "4c", 0.0043, 0.3752, 0.1583], ["C", "4c", 0.0959, 0.5121, 0.9105], ["C", "4c", 0.127, 0.7083, 0.626], ["C", "4c", 0.1297, 0.524, 0.549], ["C", "4c", 0.154, 0.6041, 0.2873], ["C", "4c", 0.1943, 0.6949, 0.7305], ["C", "4c", 0.2018, 0.3278, 0.5792], ["C", "4c", 0.2271, 0.8093, 0.3145], ["C", "4c", 0.2297, 0.9953, 0.2347], ["O", "4c", 0.0952, 0.7571, 0.9217], ["O", "4c", 0.166, 0.9824, 0.138], ["O", "4c", 0.1716, 0.3619, 0.9506], ["N", "4c", 0.0844, 0.5733, 0.1921], ["H", "4c", 0.0219, 0.2341, 0.1064], ["H", "4c", 0.0239, 0.3532, 0.6958], ["H", "4c", 0.0637, 0.0756, 0.7824], ["H", "4c", 0.0652, 0.1162, 0.2963], ["H", "4c", 0.0709, 0.8655, 0.6022], ["H", "4c", 0.075, 0.5366, 0.4675], ["H", "4c", 0.0871, 0.7145, 0.1378], ["H", "4c", 0.1556, 0.4659, 0.3493], ["H", "4c", 0.1926, 0.8372, 0.7898], ["H", "4c", 0.2055, 0.1828, 0.5214]], "relaxed_in": "r²SCAN+rVV10", "starting_structure": "a measured one from the Crystallography Open Database"}, "values": {"net_doping_per_cm3": [1e+18, 1e+19, 1e+20, 1e+21], "seebeck_coefficient_microvolt_per_K": {"300 K": [-733, -534, -335, -126], "600 K": [-759, -560, -361, -153], "900 K": [-769, -570, -371, -164]}, "seebeck_coefficient_with_scattering_by_density_of_states_microvolt_per_K": {"300 K": [-764, -565, -366, -156], "600 K": [-782, -584, -384, -174], "900 K": [-784, -586, -386, -176]}, "seebeck_coefficient_by_axis_microvolt_per_K": {"best conducting": {"300 K": [-734, -535, -336, -127], "600 K": [-759, -561, -361, -154], "900 K": [-769, -571, -371, -164]}, "second": {"300 K": [-660, -462, -262, -57], "600 K": [-711, -513, -314, -118], "900 K": [-750, -551, -353, -160]}, "third": {"300 K": [-686, -487, -290, -100], "600 K": [-743, -544, -346, -148], "900 K": [-767, -568, -370, -168]}}, "conductivity_over_relaxation_time_1e18_per_ohm_m_s": {"300 K": [0.0066, 0.066, 0.65, 6.3], "600 K": [0.006, 0.059, 0.59, 5.7], "900 K": [0.0053, 0.053, 0.52, 4.9]}, "conductivity_over_relaxation_time_by_axis_1e18_per_ohm_m_s": {"best conducting": {"300 K": [0.019, 0.19, 1.9, 19], "600 K": [0.018, 0.18, 1.8, 17], "900 K": [0.016, 0.16, 1.6, 15]}, "second": {"300 K": [0.00018, 0.0018, 0.017, 0.099], "600 K": [9.8e-05, 0.00097, 0.0095, 0.071], "900 K": [7.4e-05, 0.00074, 0.0072, 0.061]}, "third": {"300 K": [5.1e-05, 0.00051, 0.0049, 0.036], "600 K": [3.6e-05, 0.00036, 0.0036, 0.031], "900 K": [3.1e-05, 0.00031, 0.0031, 0.028]}}, "fermi_level_above_the_conduction_band_bottom_eV": {"300 K": [-0.17, -0.11, -0.05, 0.03], "600 K": [-0.37, -0.25, -0.13, 0.01], "900 K": [-0.58, -0.41, -0.23, -0.02]}, "conductivity_mass_in_electron_masses": {"300 K": [4.3, 4.3, 4.3, 4.4], "600 K": [4.7, 4.7, 4.8, 5.0], "900 K": [5.3, 5.3, 5.4, 5.7]}, "seebeck_mass_in_electron_masses": {"300 K": [6.4, 6.4, 6.2, 4.8], "600 K": [3.9, 3.9, 3.8, 3.2], "900 K": [2.8, 2.8, 2.8, 2.3]}, "highest_power_factor_over_relaxation_time_1e10_W_per_m_K2_s": {"300 K": 12, "600 K": 14, "900 K": 14}, "doping_at_that_power_factor_per_cm3": {"300 K": 5e+20, "600 K": 7e+20, "900 K": 7e+20}, "seebeck_coefficient_at_that_power_factor_microvolt_per_K": {"300 K": -188, "600 K": -193, "900 K": -196}, "gap_of_these_bands_eV": 2.29}, "ground_state": {"method": "r²SCAN+rVV10", "program": "dft", "energy_above_hull_meV_per_atom": 158, "magnetic_order": "none"}, "notes_on_the_results": {"notes": ["The bands have a gap of 2.29 eV, against a gap of 2.29 eV without spin–orbit coupling.", "The sums count the calculated bands' states within 1.2 eV of the band edges, with BoltzTraP2's limit on the Fermi function's argument (fd._FD_XMAX) set to 60. For the second set, our script finds the mean squared velocity at each energy in bins of 0.005 meV, on up to eight randomly shifted k-meshes.", "BoltzTraP2 interpolated the bands from 138 k-points that symmetry leaves distinct, and misses further points near the edges by about 1 meV. The crystal's lattice planes lie up to 12.5 Å apart, so each k-point near a band edge was put on a line of 12 across the zone, at right angles to those planes. As a check, the sums were repeated with lines of half as many, and with a Fourier series that is smoother from one line to the next, each time with other random shifts. That changes the given tables of Seebeck coefficients and conductivities by 4% or less, with a coefficient's size taken as at least 86 μV/K and at most 500.", "The values without an axis are for grains of all orientations side by side. In so low a symmetry the axes are the conductivity's principal ones, which are found anew at each doping and temperature. It can conduct under 5% as well along the second and along the third as it does at best, so the coefficient there is of little use.", "The remaining notes are on the crystal's structure and ground state.", "Its volume ends 5% smaller than in the measured structure from which it began. The calculation leaves out thermal and zero-point expansion."]}, "run_times": {"this_property": ["r²SCAN single point, 2 runs (50 atoms): 8 s (25 k-points) and 21 s (120 k-points) on 16 vCPUs (AMD EPYC).", "r²SCAN single point with band energies, 3 runs (50 atoms, 25 k-points): from 14 s (bands at 20 k-points) to 32 s (bands at 78 k-points) on 16 vCPUs (AMD EPYC), summing to 68 s.", "r²SCAN+SOC single point with band energies, 2 runs (50 atoms, 25 k-points): 39 s (bands at 32 k-points) and 54 s (bands at 36 k-points) on 16 vCPUs (Intel Xeon).", "r²SCAN+SOC single point with band energies (50 atoms, 25 k-points, bands at 108 k-points): 2.0 min on 16 vCPUs (Intel Xeon).", "BoltzTraP2, band interpolation and Boltzmann transport, 3 runs (50 atoms, 16 bands): from 14 s to 18 s (both of those: 138 irreducible k-points) on 4 vCPUs (AMD EPYC), summing to 49 s.", "Together these used 86 vCPU-minutes."]}}